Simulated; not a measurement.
{"formula": "NbNiRhIn", "space_group": "F-43m", "property": "magnetic ground state among collinear orders", "method": {"name": "r²SCAN", "program": "dft", "known_error": "On metals of V to Ni other than oxides and halides in our tests, it told rightly whether a magnet has a net moment or is an antiferromagnet in 82 of 96, made strong magnets' net moments 14% too large on average, and gave moments to 13 of 22 that have no magnetic order. Its competing phases and elements may have used any of our builds. Put on one zero, their energies agreed within 0.13 meV per atom in nine of ten, but about one magnetic run in fifty ended in another state."}, "notes": ["The moments are spins alone, and a site's is that within a sphere whose radius is about 0.4 of its atom's shortest bond.", "Moments that are too large can reverse the polarisation's sign, as they do in iron.", "In our tests r²SCAN made most magnetic metals' net moments too large, a few by over half. A weak moment can be several times too large, and even a large one may not be real."], "caution": "Some of these results are doubtful; see the notes after them.", "values": {"magnetic_order": "ferromagnetic", "kind_of_order_is_decided_in_this_method": true, "net_moment_μB_per_formula_unit": 0.98, "magnetisation_T": 0.18, "site_moments_μB": {"Nb": 0.25, "Ni": 0.55, "Rh": 0.1}, "spin_polarisation_at_fermi_level_percent": -57, "list_of_orders": [{"order": "parallel spins", "energy_meV_per_magnetic_atom": 0}, {"order": "no moments", "energy_meV_per_magnetic_atom": 16.0}]}, "structure": {"cell": {"a": 6.282}, "sites": [["Nb", "4a", 0, 0, 0], ["Ni", "4c", 0.25, 0.25, 0.25], ["Rh", "4d", 0.75, 0.75, 0.75], ["In", "4b", 0.5, 0.5, 0.5]], "relaxed_in": "r²SCAN", "starting_structure": "a calculated one from the Open Quantum Materials Database"}, "ground_state": {"method": "r²SCAN", "program": "dft", "energy_above_hull_meV_per_atom": 96}, "notes_on_the_results": {"notes": ["By their coarse meshes of k-points, the list's energies can be several meV off.", "The polarisation is averaged over about 0.1 eV, and is negative since it favours the minority spin.", "In a separate calculation of its elastic constants at 0 K, a strain lowered the structure's energy, so it came out mechanically unstable. These values are for it undistorted.", "This is the lowest state found from eight collinear starts. The list's distances and energies, per Ni, are from rougher runs with fewer k-points, on the structure relaxed from parallel spins. With the two compared states relaxed and with the full k-points, the best other state lies 16.6 meV per Ni higher."]}}